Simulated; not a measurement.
{"formula": "Y2Co5B2", "space_group": "Cmcm", "property": "electric field gradients and quadrupole couplings", "method": {"name": "r²SCAN", "program": "dft", "known_error": "In our tests on 74 crystals, none a known magnet or with a U, 83 quadrupole couplings lay typically 10% from the measured ones, but small ones can be far off, and in four salts with nearly degenerate d orbitals Fe's Mössbauer splittings were mostly 1.6 to 3 times too large."}, "notes": ["The gradients are for atoms at rest. Vzz is the tensor's principal value of largest size. A coupling is the size of eQVzz/h, for the isotope's tabulated quadrupole moment Q (Stone, IAEA, INDC(NDS)-0833, 2021). A site's number counts its element's sites in the structure's order.", "The gradients are those of the magnetic state, whose order, uneven filling of the orbitals or slight distortion can give a site a gradient or an asymmetry that the structure's symmetry forbids. Where it makes a site's atoms differ, the largest is given. An NQR line leaves out the hyperfine field of that order, which would split it.", "The remaining notes are on the crystal's structure and ground state.", "r²SCAN puts the magnetic metals Cr, Fe and Co too low in energy beside many of their compounds, so one that has been made can seem unstable, most of all where that element is among its competing phases.", "r²SCAN can give a metal moments that are too large, or that the real one lacks, and can choose the wrong order."], "caution": "Some of these results are doubtful; see the notes after them.", "structure": {"cell": {"a": 5.028, "b": 8.897, "c": 19.811}, "sites": [["Y", "8f", 0, 0.3173, 0.1759], ["Y", "8f", 0, 0.3329, 0.0226], ["Co", "4a", 0, 0, 0], ["Co", "4c", 0, 0.8181, 0.25], ["Co", "8f", 0, 0.177, 0.6077], ["Co", "8g", 0.2495, 0.5694, 0.25], ["Co", "16h", 0.2469, 0.0691, 0.1042], ["B", "8f", 0, 0.0147, 0.6775], ["B", "8f", 0, 0.3468, 0.6753]], "relaxed_in": "r²SCAN", "starting_structure": "a guess, made by putting other elements into another crystal's structure, and relaxing or resizing it with learned potentials"}, "values": {"sites": {"Y1": {"Vzz_1e21_V_per_m2": 14.9, "asymmetry": 0.07}, "Y2": {"Vzz_1e21_V_per_m2": -1.94, "asymmetry": 0.87}, "Co1": {"Vzz_1e21_V_per_m2": -3.29, "asymmetry": 0.23, "isotope": "59Co", "quadrupole_coupling_size_MHz": 33.4, "highest_NQR_line_MHz": 7.11}, "Co2": {"Vzz_1e21_V_per_m2": 2.0, "asymmetry": 0.99, "isotope": "59Co", "quadrupole_coupling_size_MHz": 20.3, "highest_NQR_line_MHz": 3.89}, "Co3": {"Vzz_1e21_V_per_m2": -3.54, "asymmetry": 0.45, "isotope": "59Co", "quadrupole_coupling_size_MHz": 35.9, "highest_NQR_line_MHz": 7.54}, "Co4": {"Vzz_1e21_V_per_m2": 2.13, "asymmetry": 0.84, "isotope": "59Co", "quadrupole_coupling_size_MHz": 21.7, "highest_NQR_line_MHz": 4.29}, "Co5": {"Vzz_1e21_V_per_m2": 1.92, "asymmetry": 0.47, "isotope": "59Co", "quadrupole_coupling_size_MHz": 19.5, "highest_NQR_line_MHz": 4.09}, "B1": {"Vzz_1e21_V_per_m2": -0.37, "asymmetry": 0.08, "Vzz_axis": "at 31° to its shortest bond (to Co)", "isotope": "11B", "quadrupole_coupling_size_MHz": 0.363, "highest_NQR_line_MHz": 0.182}, "B2": {"Vzz_1e21_V_per_m2": -0.35, "asymmetry": 0.06, "Vzz_axis": "at 34° to its shortest bond (to Co)", "isotope": "11B", "quadrupole_coupling_size_MHz": 0.339, "highest_NQR_line_MHz": 0.17}}}, "ground_state": {"method": "r²SCAN", "program": "dft", "energy_above_hull_meV_per_atom": 71, "magnetic_order": "ferrimagnetic", "kind_of_order_is_decided_in_this_method": false}, "notes_on_the_results": {"notes": ["By Löwdin's projections, B1's p orbital along the axis of Vzz holds 0.95 electrons, and the two across it 0.91 each on average; B2's p orbital along the axis of Vzz holds 0.97 electrons, and the two across it 0.92 each on average. These counts move charge from anions to cations, so they compare only between sites with like neighbours, and to about 0.03 electron. In our tests an imbalance of under 0.2 electron followed the gradient poorly.", "At Y1, Y2, Co1, Co2, Co3, Co4 and Co5, a coarser mesh of k-points may change the gradient by up to a quarter, or by 0.04 × 10²¹ V/m² where it is small.", "Where the asymmetry is near 1, Vzz's sign and axis say little.", "The remaining notes are on the crystal's structure and ground state.", "The crystal's relaxation began in space group P6_3/mmc with 36 atoms in the primitive cell, and didn't keep that symmetry.", "The magnetic order is undecided, since the lowest states are too close to rank with confidence.", "Against the structure on which the magnetic orders were first compared, the lowest one's relaxation strains the crystal by up to 1.3% and shifts atoms by up to 0.14 Å."]}, "run_times": {"this_property": ["r²SCAN single point with electric field gradients, 2 runs (36 atoms, spin-polarised): 3.1 min (128 k-points) and 8.2 min (240 k-points) on 16 vCPUs (Intel Xeon).", "r²SCAN single point (36 atoms, 300 k-points, spin-polarised): 8.3 min on 16 vCPUs (Intel Xeon).", "Together these used 5.2 vCPU-hours."]}}